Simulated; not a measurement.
{"material": "V₂C on CdS(0001)", "family": "metallic compounds on III–V and II–VI semiconductors", "design": {"semiconductor": "CdS", "face": "(0001)", "contact": "V2C"}, "name": "V₂C on CdS(0001)", "semiconductor": "CdS", "semiconductor_face": "(0001)", "contact": "V2C", "contact_structure": "relaxed from COD 1533881", "contact_space_group": "Pbcn", "spin": "none, so any magnetic order is left out", "terminating_element": null, "segregated_element": null, "method": "Periodic cells of alternating semiconductor and contact, each with two interfaces and its own orientation of the contact, which takes the strain. The learned potential PET-MAD chose each cell's endings and arrangement. Our DFT code then relaxed all but the semiconductor's middle in r²SCAN (PAW, 480 eV). A barrier joins r²SCAN's Fermi level to the bulk's HSE06 band edges through the electrostatic potential in that middle, with spin–orbit coupling in the valence edge. It is the named face's, and the interface energy is the mean of that face's and the opposite one's. The interface energy is against the bulk semiconductor and the strained contact, whose strain energy is the learned potential's, at the chemical potentials given, which are in the middle of any range that is left free, and against the pure element for any added atoms. That with no reservoir has each cell at the potentials that favour it least, of those that the two crystals allow. A relaxation has settled once its forces are under 0.12 eV/Å and the next step promises under 0.03 eV, or once they are under 0.35 eV/Å and two steps have gained under 0.03 eV.", "check_against_measurements": {"summary": "This method failed its comparison with measurements on such contacts. Against 47 published barriers of cleanly laid contacts on III–V crystals, nearly all pure metals and two on an antimony-covered face, it was 0.30 eV off (root mean square), and 0.19 eV too low on average. The difference between two contacts on one crystal was 0.22 eV off, which is worse than the 0.17 eV of predicting none, though the difference between two semiconductors under one metal did beat that. These compounds, the ordered alloys and interface energies are unchecked. So these values are this method's, and aren't known to be a real contact's.", "properties": {}}, "notes": ["on this polar face the barrier is rough, as the potential's slope in the semiconductor's middle is followed in a straight line to the face", "every interface is clean and at 0 K; the search lets the outer 3 to 4 Å of each crystal mix, which for a reactive metal can take up most or all of the contact, as that may be only 11 Å thick", "the search is short and can miss the lowest arrangement, and the barriers have no image lowering or band bending", "the k-mesh is shifted to leave out the zone's centre, so states at a band's very edge aren't sampled; a negative barrier means that the Fermi level lies in the band, and its size is rough", "VASP supplied the band edges' small steps from the k-mesh to the true extrema, and the spin–orbit shift", "the search could add or remove outer atoms, so the element that meets the contact needn't be the one that usually ends this face", "the comparison with measurements above has no II–VI crystal; in a separate one, electron barriers on ZnS, ZnTe and CdTe were nearly 0.4 eV too low"], "caution": "Some of these results are doubtful; see the notes after them.", "electron_barrier_eV": 0.1, "hole_barrier_eV": 2.06, "hse06_band_gap_eV": 2.16, "interface_energy_J_per_m2": 0.5, "interface_energy_with_no_reservoir_J_per_m2": 1.69, "values_are": "means over the cells", "cells_without_a_result": 0, "barrier_standard_error_eV": 0.1, "barrier_standard_error_is": "from the 0.14 eV by which such a contact's cells usually scatter", "chemical_potentials_against_the_elements_eV": {"Cd": -0.81, "S": -0.81, "V": -0.45, "C": -0.9}, "cells": [{"contact_face": "(001)", "contact_strains_percent": [3.0, -1.2], "area_angstrom2": 105.4, "formula": "C48Cd48S58V112", "electron_barrier_eV": 0.04, "hole_barrier_eV": 2.12, "interface_energy_J_per_m2": 0.47, "rough_electron_barrier_at_the_opposite_face_eV": 0.28, "k_mesh": [4, 2, 1], "largest_force_eV_per_angstrom": 0.067, "relaxation_settled": true, "thickest_mixed_layer_angstrom": 0.0, "contact_atoms": 160, "contact_atoms_over_3.6_angstrom_from_the_semiconductors": 114, "structure_from_the_learned_potential": {"lattice_angstrom": [[0.0, 7.223, 0.0], [-14.596, -3.612, 0.0], [4.734, 1.354, 41.85]], "species": ["V", "V", "V", "V", "V", "V", "V", "V", "V", "V", "V", "V", "V", "V", "V", "V", "C", "C", "C", "C", "C", "C", "C", "C", "V", "V", "V", "V", "V", "V", "V", "V", "V", "V", "V", "V", "V", "V", "V", "V", "S", "S", "S", "S", "S", "S", "S", "Cd", "Cd", "Cd", "Cd", "Cd", "Cd", "S", "S", "S", "S", "S", "S", "S", "Cd", "Cd", "Cd", "Cd", "Cd", "Cd", "Cd", "S", "S", "S", "S", "S", "S", "S", "Cd", "Cd", "Cd", "Cd", "Cd", "Cd", "Cd", "S", "S", "S", "S", "S", "S", "S", "Cd", "Cd", "Cd", "Cd", "Cd", "Cd", "Cd", "S", "S", "S", "S", "S", "S", "S", "Cd", "Cd", "Cd", "Cd", "Cd", "Cd", "Cd", "S", "S", "S", "S", "S", "S", "S", "Cd", "Cd", "Cd", "Cd", "Cd", "Cd", "Cd", "S", "S", "S", "S", "S", "S", "S", "Cd", "Cd", "Cd", "Cd", "Cd", "Cd", "Cd", "S", "S", "S", "S", "S", "S", "S", "S", "S", "V", "V", "V", "V", "V", "V", "V", "V", "V", "V", "V", "V", "V", "V", "V", "V", "C", "C", "C", "C", "C", "C", "C", "C", "V", "V", "V", "V", "V", "V", "V", "V", "V", "V", "V", "V", "V", "V", "V", "V", "C", "C", "C", "C", "C", "C", "C", "C", "V", "V", "V", "V", "V", "V", "V", "V", "V", "V", "V", "V", "V", "V", "V", "V", "C", "C", "C", "C", "C", "C", "C", "C", "V", "V", "V", "V", "V", "V", "V", "V", "V", "V", "V", "V", "V", "V", "V", "V", "C", "C", "C", "C", "C", "C", "C", "C", "V", "V", "V", "V", "V", "V", "V", "V", "V", "V", "V", "V", "V", "V", "V", "V", "C", "C", "C", "C", "C", "C", "C", "C"], "cartesian_positions_angstrom": [[-6.185, 5.075, -16.861], [-7.986, 0.162, -16.852], [-11.65, -2.551, -16.839], [-9.835, 2.41, -16.835], [-2.538, 0.574, -16.816], [-13.49, -0.314, -16.814], [-4.338, 2.85, -16.808], [-0.678, 5.569, -16.77], [-5.375, 0.415, -16.084], [-8.96, 4.966, -16.081], [-14.436, -2.676, -16.05], [-3.478, 5.446, -16.055], [-1.707, 3.126, -16.047], [-12.632, 2.261, -16.055], [-10.79, 0.013, -16.053], [-7.139, 2.712, -16.036], [-5.317, 5.801, -15.248], [-8.971, -0.471, -15.248], [-8.902, 3.171, -15.211], [-5.361, 2.167, -15.199], [-12.601, 0.414, -15.187], [-12.594, 4.075, -15.194], [-1.639, 4.939, -15.151], [-1.648, 1.281, -15.146], [-3.531, 1.579, -14.434], [-10.708, 3.7, -14.435], [-7.147, -0.987, -14.394], [-8.96, 1.342, -14.382], [-5.254, 3.964, -14.357], [-14.41, 0.75, -14.313], [-12.444, -1.386, -14.281], [-1.626, 6.711, -14.199], [-11.645, 1.249, -13.708], [-2.638, 4.11, -13.701], [-13.636, 3.367, -13.693], [-4.471, -0.721, -13.646], [-0.696, 2.098, -13.628], [-9.832, -1.127, -13.597], [-8.1, 3.822, -13.502], [-6.159, 1.486, -13.468], [-7.998, 0.241, -12.64], [-10.0, 2.501, -12.605], [-6.224, 5.094, -12.596], [-4.231, 2.747, -12.58], [-13.488, 1.536, -12.299], [-13.372, -2.065, -12.288], [-2.72, 5.852, -12.218], [-0.933, 0.303, -11.339], [-11.517, -0.276, -11.332], [-1.523, 3.251, -11.238], [-5.107, 0.275, -11.105], [-9.515, 4.821, -11.085], [-6.922, 2.824, -11.086], [-8.357, -0.018, -9.081], [-0.064, 0.006, -8.975], [-12.442, 0.012, -8.956], [-10.38, 3.678, -8.925], [-2.04, 3.596, -8.827], [-4.238, -0.002, -8.805], [-6.304, 3.57, -8.787], [-12.491, 2.433, -8.121], [-2.095, 6.02, -8.033], [-14.496, -1.222, -8.035], [-4.172, 2.421, -8.026], [-6.415, -1.19, -8.024], [-8.427, 2.279, -8.018], [-10.35, -1.143, -7.992], [-14.596, -1.204, -5.5], [-10.426, -1.204, -5.5], [-12.511, 2.408, -5.5], [-6.256, -1.204, -5.5], [-8.341, 2.408, -5.5], [-2.085, 6.019, -5.5], [-4.17, 2.408, -5.5], [-12.511, 0.0, -4.666], [-8.341, 0.0, -4.666], [-10.426, 3.612, -4.666], [-4.17, 0.0, -4.666], [-6.256, 3.612, -4.666], [0.0, 0.0, -4.666], [-2.085, 3.612, -4.666], [-12.511, 0.0, -2.112], [-8.341, 0.0, -2.112], [-10.426, 3.612, -2.112], [-4.17, 0.0, -2.112], [-6.256, 3.612, -2.112], [0.0, 0.0, -2.112], [-2.085, 3.612, -2.112], [-14.596, -1.204, -1.277], [-10.426, -1.204, -1.277], [-12.511, 2.408, -1.277], [-6.256, -1.204, -1.277], [-8.341, 2.408, -1.277], [-2.085, 6.019, -1.277], [-4.17, 2.408, -1.277], [-14.596, -1.204, 1.277], [-10.426, -1.204, 1.277], [-12.511, 2.408, 1.277], [-6.256, -1.204, 1.277], [-8.341, 2.408, 1.277], [-2.085, 6.019, 1.277], [-4.17, 2.408, 1.277], [-12.511, 0.0, 2.112], [-8.341, 0.0, 2.112], [-10.426, 3.612, 2.112], [-4.17, 0.0, 2.112], [-6.256, 3.612, 2.112], [0.0, 0.0, 2.112], [-2.085, 3.612, 2.112], [-12.511, 0.0, 4.666], [-8.341, 0.0, 4.666], [-10.426, 3.612, 4.666], [-4.17, 0.0, 4.666], [-6.256, 3.612, 4.666], [0.0, 0.0, 4.666], [-2.085, 3.612, 4.666], [-14.596, -1.204, 5.5], [-10.426, -1.204, 5.5], [-12.511, 2.408, 5.5], [-6.256, -1.204, 5.5], [-8.341, 2.408, 5.5], [-2.085, 6.019, 5.5], [-4.17, 2.408, 5.5], [-2.056, 6.027, 8.054], [-12.478, 2.464, 8.052], [-6.263, -1.226, 8.058], [-8.298, 2.324, 8.069], [-10.493, -1.153, 8.069], [-14.598, -1.118, 8.081], [-4.132, 2.327, 8.096], [-10.356, 3.637, 8.698], [-6.234, 3.579, 8.794], [-14.535, -3.528, 8.823], [-2.11, 3.641, 8.835], [-4.16, -0.089, 8.885], [-12.534, 0.076, 8.973], [-8.38, -0.077, 8.959], [-7.547, -1.672, 11.17], [-0.879, -0.134, 11.228], [-13.036, -2.137, 11.238], [-9.923, 3.862, 11.252], [-9.759, 0.51, 11.301], [-13.239, 1.254, 11.312], [-5.888, 2.884, 11.324], [-2.25, 3.787, 11.507], [-4.281, -0.775, 11.512], [-0.582, 5.26, 12.569], [-5.901, 4.93, 12.573], [-4.052, 2.586, 12.651], [-2.487, 0.436, 12.667], [-7.951, -0.091, 12.694], [-11.524, 4.323, 12.731], [-9.521, 2.226, 12.746], [-13.126, -0.491, 12.76], [-14.292, -2.97, 13.155], [-8.724, 4.746, 13.181], [-3.275, 5.12, 13.26], [-6.969, 2.423, 13.324], [-10.621, -0.274, 13.334], [-12.422, 2.056, 13.356], [-5.081, 0.242, 13.45], [-1.469, 2.8, 13.461], [-14.256, 2.448, 14.118], [-6.916, 4.242, 14.117], [-10.51, -2.092, 14.189], [-14.219, -1.25, 14.2], [-6.91, 0.631, 14.204], [-10.6, 1.506, 14.208], [-3.269, 3.337, 14.257], [-3.277, -0.335, 14.268], [-14.207, 0.596, 15.036], [-1.432, 6.445, 15.03], [-5.097, 3.698, 15.044], [-6.866, -1.216, 15.04], [-12.383, -1.716, 15.069], [-8.744, 1.011, 15.078], [-3.246, 1.487, 15.11], [-10.525, 3.301, 15.09], [-7.894, 3.577, 15.751], [-13.333, 3.158, 15.773], [-11.57, 0.87, 15.805], [-9.673, -1.352, 15.81], [-0.574, 1.776, 15.839], [-4.261, -0.942, 15.852], [-2.379, 4.074, 15.851], [-6.042, 1.355, 15.857], [-4.223, 4.46, 16.687], [-0.553, -0.051, 16.669], [-7.866, 1.781, 16.693], [-11.498, -0.942, 16.684], [-0.553, 3.572, 16.689], [-11.525, 2.663, 16.688], [-4.218, 0.852, 16.72], [-7.852, -1.858, 16.658], [-2.379, 0.438, 17.562], [-13.332, -0.455, 17.547], [-6.046, 4.952, 17.542], [-9.689, 2.25, 17.552], [-0.58, 5.391, 17.55], [-11.53, -2.737, 17.558], [-4.242, 2.679, 17.57], [-7.883, -0.034, 17.55], [-3.256, 5.116, 18.311], [-14.191, -3.007, 18.293], [-6.906, 2.409, 18.31], [-10.543, -0.298, 18.302], [-1.453, 2.839, 18.32], [-12.399, 1.935, 18.317], [-5.107, 0.123, 18.336], [-8.756, 4.642, 18.297], [-3.276, -0.291, 19.185], [-14.22, -1.191, 19.174], [-6.938, 4.228, 19.172], [-10.579, 1.518, 19.181], [-3.279, 3.324, 19.186], [-14.221, 2.424, 19.175], [-6.936, 0.615, 19.182], [-10.573, -2.091, 19.181], [-1.447, 6.446, 20.036], [-12.396, -1.676, 20.043], [-5.108, 3.74, 20.04], [-8.754, 1.031, 20.043], [-14.191, 0.603, 20.048], [-10.548, 3.312, 20.055], [-3.248, 1.505, 20.052], [-6.907, -1.205, 20.048], [-4.242, -0.933, 20.799], [-0.586, 1.775, 20.794], [-7.896, 3.582, 20.796], [-11.536, 0.873, 20.805], [-2.383, 4.061, 20.805], [-13.327, 3.158, 20.804], [-6.04, 1.353, 20.809], [-9.686, -1.357, 20.81], [-4.212, 4.472, 21.663], [-0.555, -0.042, 21.664], [-7.866, 1.766, 21.671], [-11.506, -0.946, 21.677], [-0.554, 3.568, 21.667], [-11.505, 2.668, 21.679], [-4.213, 0.864, 21.668], [-7.865, -1.848, 21.673], [-2.382, 0.453, 22.522], [-13.331, -0.455, 22.541], [-6.039, 4.962, 22.528], [-9.686, 2.256, 22.549], [-0.58, 5.387, 22.536], [-11.537, -2.737, 22.555], [-4.243, 2.682, 22.542], [-7.895, -0.027, 22.545], [-3.25, 5.12, 23.277], [-14.195, -3.011, 23.287], [-6.908, 2.413, 23.29], [-10.554, -0.299, 23.305], [-1.454, 2.846, 23.291], [-12.394, 1.94, 23.313], [-5.107, 0.132, 23.289], [-8.754, 4.647, 23.308], [-3.279, -0.285, 24.138], [-14.232, -1.198, 24.161], [-6.929, 4.229, 24.158], [-10.579, 1.524, 24.185], [-3.274, 3.341, 24.161], [-14.211, 2.414, 24.164], [-6.932, 0.625, 24.163], [-10.573, -2.1, 24.181]]}, "structure_relaxed_in_r2scan": {"lattice_angstrom": [[0.0, 7.223, 0.0], [-14.596, -3.612, 0.0], [4.775, 1.323, 41.837]], "species": ["V", "V", "V", "V", "V", "V", "V", "V", "V", "V", "V", "V", "V", "V", "V", "V", "C", "C", "C", "C", "C", "C", "C", "C", "V", "V", "V", "V", "V", "V", "V", "V", "V", "V", "V", "V", "V", "V", "V", "V", "S", "S", "S", "S", "S", "S", "S", "Cd", "Cd", "Cd", "Cd", "Cd", "Cd", "S", "S", "S", "S", "S", "S", "S", "Cd", "Cd", "Cd", "Cd", "Cd", "Cd", "Cd", "S", "S", "S", "S", "S", "S", "S", "Cd", "Cd", "Cd", "Cd", "Cd", "Cd", "Cd", "S", "S", "S", "S", "S", "S", "S", "Cd", "Cd", "Cd", "Cd", "Cd", "Cd", "Cd", "S", "S", "S", "S", "S", "S", "S", "Cd", "Cd", "Cd", "Cd", "Cd", "Cd", "Cd", "S", "S", "S", "S", "S", "S", "S", "Cd", "Cd", "Cd", "Cd", "Cd", "Cd", "Cd", "S", "S", "S", "S", "S", "S", "S", "Cd", "Cd", "Cd", "Cd", "Cd", "Cd", "Cd", "S", "S", "S", "S", "S", "S", "S", "S", "S", "V", "V", "V", "V", "V", "V", "V", "V", "V", "V", "V", "V", "V", "V", "V", "V", "C", "C", "C", "C", "C", "C", "C", "C", "V", "V", "V", "V", "V", "V", "V", "V", "V", "V", "V", "V", "V", "V", "V", "V", "C", "C", "C", "C", "C", "C", "C", "C", "V", "V", "V", "V", "V", "V", "V", "V", "V", "V", "V", "V", "V", "V", "V", "V", "C", "C", "C", "C", "C", "C", "C", "C", "V", "V", "V", "V", "V", "V", "V", "V", "V", "V", "V", "V", "V", "V", "V", "V", "C", "C", "C", "C", "C", "C", "C", "C", "V", "V", "V", "V", "V", "V", "V", "V", "V", "V", "V", "V", "V", "V", "V", "V", "C", "C", "C", "C", "C", "C", "C", "C"], "cartesian_positions_angstrom": [[-6.236, 5.065, -16.89], [-7.991, 0.185, -16.877], [-11.679, -2.512, -16.856], [-9.884, 2.42, -16.858], [-2.576, 0.556, -16.847], [-13.531, -0.302, -16.837], [-4.336, 2.865, -16.83], [-0.704, 5.588, -16.796], [-5.407, 0.418, -16.091], [-9.021, 4.966, -16.096], [-14.453, -2.644, -16.063], [-3.494, 5.442, -16.063], [-1.754, 3.118, -16.07], [-12.678, 2.292, -16.047], [-10.802, 0.08, -16.077], [-7.15, 2.748, -16.048], [-5.326, 5.803, -15.28], [-8.99, -0.472, -15.277], [-8.918, 3.171, -15.227], [-5.368, 2.158, -15.225], [-12.613, 0.419, -15.214], [-12.616, 4.092, -15.21], [-1.649, 4.921, -15.181], [-1.658, 1.25, -15.18], [-3.52, 1.553, -14.49], [-10.727, 3.74, -14.49], [-7.164, -0.987, -14.461], [-8.978, 1.341, -14.443], [-5.285, 3.969, -14.436], [-14.412, 0.753, -14.364], [-12.47, -1.378, -14.308], [-1.662, 6.672, -14.244], [-11.632, 1.22, -13.719], [-2.613, 4.055, -13.715], [-13.569, 3.348, -13.667], [-4.457, -0.742, -13.666], [-0.683, 2.034, -13.66], [-9.852, -1.146, -13.648], [-8.097, 3.775, -13.504], [-6.151, 1.484, -13.493], [-7.994, 0.23, -12.694], [-9.999, 2.5, -12.658], [-6.246, 5.087, -12.666], [-4.268, 2.753, -12.668], [-13.499, 1.53, -12.308], [-13.367, -2.024, -12.317], [-2.746, 5.805, -12.241], [-0.93, 0.259, -11.381], [-11.437, -0.29, -11.336], [-1.503, 3.206, -11.276], [-5.089, 0.27, -11.138], [-9.47, 4.793, -11.112], [-6.914, 2.812, -11.081], [-8.339, -0.002, -9.062], [-0.046, -0.005, -8.977], [-12.418, -0.003, -8.949], [-10.371, 3.674, -8.915], [-2.013, 3.593, -8.844], [-4.215, -0.014, -8.806], [-6.277, 3.579, -8.764], [-12.479, 2.426, -8.141], [-2.076, 6.014, -8.045], [-14.485, -1.232, -8.05], [-4.146, 2.412, -8.04], [-6.392, -1.181, -8.035], [-8.406, 2.3, -8.024], [-10.327, -1.154, -7.999], [-14.596, -1.204, -5.5], [-10.426, -1.204, -5.5], [-12.511, 2.408, -5.5], [-6.256, -1.204, -5.5], [-8.341, 2.408, -5.5], [-2.085, 6.019, -5.5], [-4.17, 2.408, -5.5], [-12.511, 0.0, -4.666], [-8.341, 0.0, -4.666], [-10.426, 3.612, -4.666], [-4.17, 0.0, -4.666], [-6.256, 3.612, -4.666], [0.0, 0.0, -4.666], [-2.085, 3.612, -4.666], [-12.511, 0.0, -2.112], [-8.341, 0.0, -2.112], [-10.426, 3.612, -2.112], [-4.17, 0.0, -2.112], [-6.256, 3.612, -2.112], [0.0, 0.0, -2.112], [-2.085, 3.612, -2.112], [-14.596, -1.204, -1.277], [-10.426, -1.204, -1.277], [-12.511, 2.408, -1.277], [-6.256, -1.204, -1.277], [-8.341, 2.408, -1.277], [-2.085, 6.019, -1.277], [-4.17, 2.408, -1.277], [-14.596, -1.204, 1.277], [-10.426, -1.204, 1.277], [-12.511, 2.408, 1.277], [-6.256, -1.204, 1.277], [-8.341, 2.408, 1.277], [-2.085, 6.019, 1.277], [-4.17, 2.408, 1.277], [-12.511, 0.0, 2.112], [-8.341, 0.0, 2.112], [-10.426, 3.612, 2.112], [-4.17, 0.0, 2.112], [-6.256, 3.612, 2.112], [0.0, 0.0, 2.112], [-2.085, 3.612, 2.112], [-12.511, 0.0, 4.666], [-8.341, 0.0, 4.666], [-10.426, 3.612, 4.666], [-4.17, 0.0, 4.666], [-6.256, 3.612, 4.666], [0.0, 0.0, 4.666], [-2.085, 3.612, 4.666], [-14.596, -1.204, 5.5], [-10.426, -1.204, 5.5], [-12.511, 2.408, 5.5], [-6.256, -1.204, 5.5], [-8.341, 2.408, 5.5], [-2.085, 6.019, 5.5], [-4.17, 2.408, 5.5], [-2.079, 6.029, 8.045], [-12.497, 2.453, 8.035], [-6.261, -1.221, 8.045], [-8.304, 2.315, 8.055], [-10.51, -1.154, 8.044], [-14.616, -1.109, 8.063], [-4.138, 2.338, 8.091], [-10.371, 3.631, 8.685], [-6.251, 3.589, 8.825], [-14.554, -3.527, 8.822], [-2.115, 3.648, 8.903], [-4.174, -0.077, 8.939], [-12.541, 0.059, 9.02], [-8.398, -0.091, 8.996], [-7.566, -1.6, 11.197], [-0.892, -0.128, 11.243], [-13.043, -2.137, 11.217], [-9.954, 3.882, 11.234], [-9.831, 0.54, 11.288], [-13.26, 1.259, 11.306], [-5.95, 2.913, 11.334], [-2.262, 3.796, 11.554], [-4.302, -0.717, 11.561], [-0.604, 5.276, 12.604], [-5.917, 4.968, 12.609], [-4.152, 2.631, 12.704], [-2.465, 0.512, 12.698], [-8.046, -0.032, 12.736], [-11.561, 4.377, 12.732], [-9.578, 2.266, 12.731], [-13.187, -0.468, 12.762], [-14.261, -2.977, 13.164], [-8.732, 4.755, 13.193], [-3.291, 5.14, 13.301], [-6.995, 2.461, 13.37], [-10.588, -0.259, 13.39], [-12.439, 2.024, 13.378], [-5.109, 0.307, 13.528], [-1.463, 2.799, 13.535], [-14.254, 2.459, 14.15], [-6.937, 4.275, 14.15], [-10.516, -2.077, 14.211], [-14.22, -1.261, 14.234], [-6.934, 0.666, 14.234], [-10.613, 1.534, 14.231], [-3.267, 3.362, 14.28], [-3.276, -0.307, 14.272], [-14.177, 0.588, 15.059], [-1.448, 6.412, 15.041], [-5.096, 3.702, 15.047], [-6.849, -1.193, 15.062], [-12.383, -1.741, 15.074], [-8.752, 1.001, 15.105], [-3.224, 1.507, 15.126], [-10.488, 3.307, 15.108], [-7.901, 3.577, 15.774], [-13.317, 3.159, 15.796], [-11.563, 0.858, 15.833], [-9.66, -1.35, 15.836], [-0.575, 1.756, 15.861], [-4.263, -0.942, 15.853], [-2.358, 4.098, 15.875], [-6.025, 1.392, 15.887], [-4.211, 4.456, 16.697], [-0.541, -0.079, 16.676], [-7.862, 1.773, 16.71], [-11.486, -0.964, 16.698], [-0.541, 3.555, 16.704], [-11.511, 2.65, 16.697], [-4.206, 0.846, 16.73], [-7.839, -1.865, 16.673], [-2.363, 0.443, 17.553], [-13.318, -0.447, 17.544], [-6.027, 4.966, 17.537], [-9.676, 2.265, 17.552], [-0.59, 5.373, 17.562], [-11.55, -2.75, 17.563], [-4.244, 2.671, 17.573], [-7.897, -0.043, 17.561], [-3.227, 5.108, 18.32], [-14.161, -3.017, 18.3], [-6.879, 2.403, 18.32], [-10.516, -0.305, 18.312], [-1.451, 2.803, 18.331], [-12.4, 1.902, 18.326], [-5.107, 0.093, 18.342], [-8.756, 4.614, 18.307], [-3.27, -0.294, 19.182], [-14.215, -1.198, 19.173], [-6.931, 4.229, 19.171], [-10.577, 1.515, 19.179], [-3.269, 3.322, 19.186], [-14.214, 2.418, 19.178], [-6.928, 0.615, 19.184], [-10.567, -2.095, 19.178], [-1.45, 6.413, 20.024], [-12.398, -1.709, 20.029], [-5.109, 3.71, 20.023], [-8.756, 1.004, 20.027], [-14.164, 0.594, 20.041], [-10.523, 3.306, 20.044], [-3.221, 1.499, 20.04], [-6.876, -1.208, 20.041], [-4.254, -0.946, 20.795], [-0.599, 1.758, 20.789], [-7.909, 3.574, 20.791], [-11.549, 0.859, 20.8], [-2.37, 4.065, 20.814], [-13.314, 3.165, 20.809], [-6.023, 1.364, 20.81], [-9.671, -1.348, 20.81], [-4.207, 4.454, 21.653], [-0.548, -0.065, 21.653], [-7.857, 1.752, 21.655], [-11.495, -0.965, 21.663], [-0.545, 3.546, 21.657], [-11.497, 2.65, 21.666], [-4.204, 0.847, 21.655], [-7.854, -1.86, 21.661], [-2.368, 0.459, 22.491], [-13.313, -0.457, 22.512], [-6.022, 4.974, 22.505], [-9.673, 2.257, 22.516], [-0.593, 5.367, 22.519], [-11.54, -2.754, 22.532], [-4.256, 2.666, 22.523], [-7.906, -0.036, 22.523], [-3.226, 5.108, 23.263], [-14.166, -3.029, 23.271], [-6.874, 2.414, 23.262], [-10.52, -0.309, 23.282], [-1.448, 2.808, 23.285], [-12.39, 1.898, 23.296], [-5.109, 0.1, 23.282], [-8.749, 4.614, 23.299], [-3.274, -0.295, 24.114], [-14.219, -1.216, 24.138], [-6.928, 4.229, 24.142], [-10.577, 1.515, 24.159], [-3.268, 3.335, 24.142], [-14.202, 2.399, 24.138], [-6.925, 0.637, 24.138], [-10.558, -2.107, 24.153]]}}, {"contact_face": "(001)", "contact_strains_percent": [5.9, -3.8], "area_angstrom2": 105.4, "formula": "C40Cd48S59V96", "electron_barrier_eV": 0.16, "hole_barrier_eV": 2.01, "interface_energy_J_per_m2": 0.52, "rough_electron_barrier_at_the_opposite_face_eV": -0.26, "depth_of_the_deepest_atom_whose_bonding_differs_from_the_bulks_angstrom": 3.4, "k_mesh": [4, 4, 1], "largest_force_eV_per_angstrom": 0.114, "relaxation_settled": true, "thickest_mixed_layer_angstrom": 0.0, "contact_atoms": 136, "contact_atoms_over_3.6_angstrom_from_the_semiconductors": 89, "structure_from_the_learned_potential": {"lattice_angstrom": [[-2.085, 10.835, 0.0], [-8.341, -7.223, 0.0], [0.723, -0.101, 39.386]], "species": ["V", "V", "V", "V", "V", "V", "V", "V", "V", "V", "V", "V", "V", "V", "V", "V", "C", "C", "C", "C", "C", "C", "C", "C", "V", "V", "V", "V", "V", "V", "V", "V", "V", "V", "V", "V", "V", "V", "V", "V", "S", "S", "S", "S", "S", "S", "S", "S", "Cd", "Cd", "Cd", "Cd", "Cd", "Cd", "S", "S", "S", "S", "S", "S", "S", "Cd", "Cd", "Cd", "Cd", "Cd", "Cd", "Cd", "S", "S", "S", "S", "S", "S", "S", "Cd", "Cd", "Cd", "Cd", "Cd", "Cd", "Cd", "S", "S", "S", "S", "S", "S", "S", "Cd", "Cd", "Cd", "Cd", "Cd", "Cd", "Cd", "S", "S", "S", "S", "S", "S", "S", "Cd", "Cd", "Cd", "Cd", "Cd", "Cd", "Cd", "S", "S", "S", "S", "S", "S", "S", "Cd", "Cd", "Cd", "Cd", "Cd", "Cd", "Cd", "S", "S", "S", "S", "S", "S", "S", "Cd", "Cd", "Cd", "Cd", "Cd", "Cd", "Cd", "S", "S", "S", "S", "S", "S", "S", "S", "S", "V", "V", "V", "V", "V", "V", "V", "V", "V", "V", "V", "V", "V", "V", "V", "V", "C", "C", "C", "C", "C", "C", "C", "C", "V", "V", "V", "V", "V", "V", "V", "V", "V", "V", "V", "V", "V", "V", "V", "V", "C", "C", "C", "C", "C", "C", "C", "C", "V", "V", "V", "V", "V", "V", "V", "V", "V", "V", "V", "V", "V", "V", "V", "V", "C", "C", "C", "C", "C", "C", "C", "C", "V", "V", "V", "V", "V", "V", "V", "V", "V", "V", "V", "V", "V", "V", "V", "V", "C", "C", "C", "C", "C", "C", "C", "C"], "cartesian_positions_angstrom": [[-7.078, 6.062, -16.891], [-6.519, 3.363, -16.888], [-6.055, 0.651, -16.871], [-2.895, 9.676, -16.844], [-5.478, -2.042, -16.85], [-1.373, 1.559, -16.817], [-1.842, 4.265, -16.797], [-2.394, 6.966, -16.799], [-3.975, 2.502, -16.122], [-4.442, 5.279, -16.088], [-9.159, 4.358, -16.097], [-5.011, 7.972, -16.078], [-8.726, 1.627, -16.07], [-3.385, -0.166, -16.058], [-7.661, -3.806, -16.047], [-8.101, -1.05, -16.035], [-5.353, 3.662, -15.286], [-6.132, -4.909, -15.278], [-7.206, 0.568, -15.25], [-10.153, 2.789, -15.209], [-4.337, -1.728, -15.214], [-9.079, -2.63, -15.16], [-3.542, 6.837, -15.156], [-2.543, 1.415, -15.16], [-6.751, 4.76, -14.425], [-5.244, -3.341, -14.386], [-6.346, 2.172, -14.365], [-5.757, -0.559, -14.362], [-1.592, 2.971, -14.309], [-1.174, 0.256, -14.292], [-2.706, 8.456, -14.282], [-2.145, 5.698, -14.183], [-4.083, 3.807, -13.777], [-8.92, 3.114, -13.728], [-4.879, 6.606, -13.702], [-7.813, -2.481, -13.664], [-3.814, 1.232, -13.61], [-3.239, -1.582, -13.551], [-7.032, -5.28, -13.569], [-8.216, 0.436, -13.555], [-5.739, -2.016, -12.615], [-6.974, 6.082, -12.541], [-6.049, 0.859, -12.48], [-8.635, -4.229, -12.312], [-9.061, -1.215, -12.298], [-9.816, 1.59, -12.269], [-2.256, 0.194, -12.234], [-3.635, 5.401, -12.216], [-6.438, 3.504, -11.808], [-3.944, 7.938, -11.413], [-2.945, 2.836, -11.38], [-9.806, 4.098, -11.258], [-4.123, -1.223, -10.797], [-8.224, -2.411, -10.251], [-6.295, 3.646, -9.192], [-2.089, 3.608, -9.029], [-6.325, -3.545, -8.986], [-8.335, -0.079, -8.913], [-4.18, 7.292, -8.925], [-10.352, 3.624, -8.878], [-4.153, 0.046, -8.72], [-6.287, 6.014, -8.102], [-8.259, 2.353, -8.064], [-4.278, 2.546, -8.039], [-2.128, 6.104, -8.013], [-2.012, -1.169, -7.991], [-8.322, -4.843, -7.988], [-6.262, -1.169, -7.948], [-8.341, -4.816, -5.5], [-2.085, 6.019, -5.5], [-6.256, -1.204, -5.5], [-8.341, 2.408, -5.5], [-2.085, -1.204, -5.5], [-4.17, 2.408, -5.5], [-6.256, 6.019, -5.5], [-6.256, -3.612, -4.666], [-8.341, 0.0, -4.666], [-4.17, 0.0, -4.666], [-6.256, 3.612, -4.666], [0.0, 0.0, -4.666], [-2.085, 3.612, -4.666], [-4.17, 7.223, -4.666], [-6.256, -3.612, -2.112], [-8.341, 0.0, -2.112], [-4.17, 0.0, -2.112], [-6.256, 3.612, -2.112], [0.0, 0.0, -2.112], [-2.085, 3.612, -2.112], [-4.17, 7.223, -2.112], [-8.341, -4.816, -1.277], [-2.085, 6.019, -1.277], [-6.256, -1.204, -1.277], [-8.341, 2.408, -1.277], [-2.085, -1.204, -1.277], [-4.17, 2.408, -1.277], [-6.256, 6.019, -1.277], [-8.341, -4.816, 1.277], [-2.085, 6.019, 1.277], [-6.256, -1.204, 1.277], [-8.341, 2.408, 1.277], [-2.085, -1.204, 1.277], [-4.17, 2.408, 1.277], [-6.256, 6.019, 1.277], [-6.256, -3.612, 2.112], [-8.341, 0.0, 2.112], [-4.17, 0.0, 2.112], [-6.256, 3.612, 2.112], [0.0, 0.0, 2.112], [-2.085, 3.612, 2.112], [-4.17, 7.223, 2.112], [-6.256, -3.612, 4.666], [-8.341, 0.0, 4.666], [-4.17, 0.0, 4.666], [-6.256, 3.612, 4.666], [0.0, 0.0, 4.666], [-2.085, 3.612, 4.666], [-4.17, 7.223, 4.666], [-8.341, -4.816, 5.5], [-2.085, 6.019, 5.5], [-6.256, -1.204, 5.5], [-8.341, 2.408, 5.5], [-2.085, -1.204, 5.5], [-4.17, 2.408, 5.5], [-6.256, 6.019, 5.5], [-2.003, -1.187, 8.048], [-8.319, -4.777, 8.051], [-6.32, 5.956, 8.066], [-2.124, 6.012, 8.064], [-4.224, 2.4, 8.067], [-8.298, 2.329, 8.07], [-6.2, -1.183, 8.098], [-10.335, 3.631, 8.756], [-2.119, 3.609, 8.756], [-4.085, 0.006, 8.798], [-4.224, 7.209, 8.831], [-6.269, 3.573, 9.0], [-6.254, -3.587, 8.887], [-8.337, -0.062, 8.931], [-5.446, 7.711, 11.143], [-2.664, 8.112, 11.15], [-2.022, 2.724, 11.204], [-8.604, -1.403, 11.228], [-9.57, 4.077, 11.252], [-4.928, 4.774, 11.25], [-6.907, 1.672, 11.264], [-3.647, 0.015, 11.418], [-6.22, -3.308, 11.554], [-6.499, 6.134, 12.45], [-4.648, -1.853, 12.504], [-0.602, 1.607, 12.624], [-2.193, 9.735, 12.634], [-5.962, 3.34, 12.621], [-1.247, 4.293, 12.659], [-5.415, 0.686, 12.645], [-1.568, 6.984, 12.69], [-4.208, 7.832, 13.111], [-3.309, 2.286, 13.134], [-7.271, -1.355, 13.154], [-8.35, 4.148, 13.265], [-3.715, 5.046, 13.281], [-8.003, 1.383, 13.335], [-2.488, -0.346, 13.372], [-7.091, -4.152, 13.446], [-3.531, -1.879, 14.109], [-4.657, 3.498, 14.111], [-7.537, 5.795, 14.134], [-2.889, 6.726, 14.14], [-8.304, -2.714, 14.175], [-1.851, 1.378, 14.167], [-6.563, 0.306, 14.168], [-9.324, 2.682, 14.185], [-4.501, -3.417, 14.956], [-6.112, 4.705, 14.991], [-5.056, -0.739, 15.003], [-0.354, 0.268, 15.017], [-5.598, 1.967, 15.025], [-1.944, 8.355, 15.036], [-1.445, 5.625, 15.044], [-0.912, 2.944, 15.05], [-3.508, 3.694, 15.755], [-3.981, 6.404, 15.775], [-2.426, -1.722, 15.773], [-7.655, 0.055, 15.792], [-7.146, -2.629, 15.812], [-2.941, 0.984, 15.801], [-8.166, 2.781, 15.808], [-6.574, -5.311, 15.818], [-4.392, 2.111, 16.641], [-5.437, 7.531, 16.619], [-9.086, 1.207, 16.66], [-8.049, -4.2, 16.674], [-2.581, 5.269, 16.659], [-1.503, -0.132, 16.646], [-7.236, 4.372, 16.644], [-6.205, -1.046, 16.651], [-1.109, 4.182, 17.552], [-2.138, 9.599, 17.529], [-5.782, 3.272, 17.511], [-4.741, -2.153, 17.505], [-0.644, 1.456, 17.544], [-1.7, 6.87, 17.534], [-5.336, 0.539, 17.524], [-6.382, 5.971, 17.509], [-3.254, 2.413, 18.281], [-4.306, 7.829, 18.278], [-7.955, 1.5, 18.301], [-6.916, -3.906, 18.313], [-3.736, 5.14, 18.294], [-2.674, -0.286, 18.292], [-8.406, 4.224, 18.292], [-7.37, -1.196, 18.299], [-4.66, 3.56, 19.153], [-3.622, -1.856, 19.152], [-9.357, 2.662, 19.169], [-8.319, -2.755, 19.188], [-1.801, 1.307, 19.171], [-2.85, 6.725, 19.17], [-6.495, 0.39, 19.165], [-7.536, 5.82, 19.157], [-0.879, 2.89, 20.056], [-1.918, 8.308, 20.035], [-5.553, 1.975, 20.008], [-4.508, -3.439, 20.023], [-1.43, 5.596, 20.051], [-0.382, 0.175, 20.046], [-6.128, 4.676, 20.016], [-5.088, -0.755, 20.033], [-2.938, 0.994, 20.793], [-3.974, 6.432, 20.807], [-7.63, 0.1, 20.808], [-6.592, -5.308, 20.797], [-3.496, 3.713, 20.788], [-2.46, -1.705, 20.792], [-8.197, 2.792, 20.803], [-7.162, -2.615, 20.827], [-4.393, 2.118, 21.635], [-5.429, 7.554, 21.666], [-9.102, 1.208, 21.672], [-8.055, -4.196, 21.695], [-2.553, 5.291, 21.683], [-1.524, -0.127, 21.678], [-7.261, 4.377, 21.649], [-6.224, -1.041, 21.685]]}, "structure_relaxed_in_r2scan": {"lattice_angstrom": [[-2.085, 10.835, 0.0], [-8.341, -7.223, 0.0], [0.74, -0.114, 39.408]], "species": ["V", "V", "V", "V", "V", "V", "V", "V", "V", "V", "V", "V", "V", "V", "V", "V", "C", "C", "C", "C", "C", "C", "C", "C", "V", "V", "V", "V", "V", "V", "V", "V", "V", "V", "V", "V", "V", "V", "V", "V", "S", "S", "S", "S", "S", "S", "S", "S", "Cd", "Cd", "Cd", "Cd", "Cd", "Cd", "S", "S", "S", "S", "S", "S", "S", "Cd", "Cd", "Cd", "Cd", "Cd", "Cd", "Cd", "S", "S", "S", "S", "S", "S", "S", "Cd", "Cd", "Cd", "Cd", "Cd", "Cd", "Cd", "S", "S", "S", "S", "S", "S", "S", "Cd", "Cd", "Cd", "Cd", "Cd", "Cd", "Cd", "S", "S", "S", "S", "S", "S", "S", "Cd", "Cd", "Cd", "Cd", "Cd", "Cd", "Cd", "S", "S", "S", "S", "S", "S", "S", "Cd", "Cd", "Cd", "Cd", "Cd", "Cd", "Cd", "S", "S", "S", "S", "S", "S", "S", "Cd", "Cd", "Cd", "Cd", "Cd", "Cd", "Cd", "S", "S", "S", "S", "S", "S", "S", "S", "S", "V", "V", "V", "V", "V", "V", "V", "V", "V", "V", "V", "V", "V", "V", "V", "V", "C", "C", "C", "C", "C", "C", "C", "C", "V", "V", "V", "V", "V", "V", "V", "V", "V", "V", "V", "V", "V", "V", "V", "V", "C", "C", "C", "C", "C", "C", "C", "C", "V", "V", "V", "V", "V", "V", "V", "V", "V", "V", "V", "V", "V", "V", "V", "V", "C", "C", "C", "C", "C", "C", "C", "C", "V", "V", "V", "V", "V", "V", "V", "V", "V", "V", "V", "V", "V", "V", "V", "V", "C", "C", "C", "C", "C", "C", "C", "C"], "cartesian_positions_angstrom": [[-7.085, 6.106, -16.881], [-6.539, 3.408, -16.893], [-6.056, 0.694, -16.872], [-2.907, 9.724, -16.857], [-5.515, -2.011, -16.84], [-1.398, 1.594, -16.833], [-1.854, 4.314, -16.807], [-2.404, 7.01, -16.808], [-3.978, 2.522, -16.148], [-4.469, 5.291, -16.094], [-9.162, 4.372, -16.108], [-5.023, 7.987, -16.084], [-8.722, 1.655, -16.091], [-3.436, -0.144, -16.074], [-7.662, -3.787, -16.044], [-8.117, -1.05, -16.064], [-5.358, 3.662, -15.286], [-6.15, -4.906, -15.268], [-7.237, 0.556, -15.268], [-10.151, 2.817, -15.223], [-4.358, -1.721, -15.214], [-9.096, -2.607, -15.173], [-3.542, 6.833, -15.166], [-2.563, 1.428, -15.174], [-6.791, 4.721, -14.443], [-5.226, -3.353, -14.381], [-6.371, 2.164, -14.416], [-5.805, -0.584, -14.376], [-1.596, 2.977, -14.354], [-1.151, 0.303, -14.317], [-2.716, 8.466, -14.35], [-2.197, 5.656, -14.168], [-4.092, 3.81, -13.782], [-8.905, 3.076, -13.723], [-4.917, 6.641, -13.718], [-7.846, -2.478, -13.665], [-3.833, 1.221, -13.622], [-3.223, -1.578, -13.587], [-7.033, -5.278, -13.556], [-8.294, 0.411, -13.609], [-5.775, -2.043, -12.614], [-6.969, 6.055, -12.549], [-6.051, 0.851, -12.53], [-8.657, -4.273, -12.329], [-9.131, -1.191, -12.281], [-9.851, 1.582, -12.286], [-2.232, 0.173, -12.27], [-3.677, 5.388, -12.217], [-6.463, 3.483, -11.821], [-3.997, 7.92, -11.408], [-2.959, 2.814, -11.407], [-9.784, 4.082, -11.272], [-4.109, -1.178, -10.852], [-7.956, -2.432, -10.459], [-6.289, 3.632, -9.169], [-2.077, 3.594, -9.033], [-6.309, -3.551, -8.902], [-8.291, -0.091, -8.958], [-4.122, 7.268, -8.889], [-10.341, 3.618, -8.86], [-4.135, 0.047, -8.713], [-6.236, 6.005, -8.133], [-8.251, 2.326, -8.088], [-4.233, 2.555, -8.062], [-2.05, 6.045, -8.06], [-2.005, -1.186, -8.008], [-8.362, -4.835, -8.009], [-6.244, -1.15, -7.956], [-8.341, -4.816, -5.5], [-2.085, 6.019, -5.5], [-6.256, -1.204, -5.5], [-8.341, 2.408, -5.5], [-2.085, -1.204, -5.5], [-4.17, 2.408, -5.5], [-6.256, 6.019, -5.5], [-6.256, -3.612, -4.666], [-8.341, 0.0, -4.666], [-4.17, 0.0, -4.666], [-6.256, 3.612, -4.666], [0.0, 0.0, -4.666], [-2.085, 3.612, -4.666], [-4.17, 7.223, -4.666], [-6.256, -3.612, -2.112], [-8.341, 0.0, -2.112], [-4.17, 0.0, -2.112], [-6.256, 3.612, -2.112], [0.0, 0.0, -2.112], [-2.085, 3.612, -2.112], [-4.17, 7.223, -2.112], [-8.341, -4.816, -1.277], [-2.085, 6.019, -1.277], [-6.256, -1.204, -1.277], [-8.341, 2.408, -1.277], [-2.085, -1.204, -1.277], [-4.17, 2.408, -1.277], [-6.256, 6.019, -1.277], [-8.341, -4.816, 1.277], [-2.085, 6.019, 1.277], [-6.256, -1.204, 1.277], [-8.341, 2.408, 1.277], [-2.085, -1.204, 1.277], [-4.17, 2.408, 1.277], [-6.256, 6.019, 1.277], [-6.256, -3.612, 2.112], [-8.341, 0.0, 2.112], [-4.17, 0.0, 2.112], [-6.256, 3.612, 2.112], [0.0, 0.0, 2.112], [-2.085, 3.612, 2.112], [-4.17, 7.223, 2.112], [-6.256, -3.612, 4.666], [-8.341, 0.0, 4.666], [-4.17, 0.0, 4.666], [-6.256, 3.612, 4.666], [0.0, 0.0, 4.666], [-2.085, 3.612, 4.666], [-4.17, 7.223, 4.666], [-8.341, -4.816, 5.5], [-2.085, 6.019, 5.5], [-6.256, -1.204, 5.5], [-8.341, 2.408, 5.5], [-2.085, -1.204, 5.5], [-4.17, 2.408, 5.5], [-6.256, 6.019, 5.5], [-2.011, -1.194, 8.03], [-8.33, -4.786, 8.03], [-6.324, 5.921, 8.054], [-2.107, 6.019, 8.044], [-4.253, 2.409, 8.05], [-8.29, 2.336, 8.04], [-6.19, -1.192, 8.079], [-10.34, 3.615, 8.777], [-2.137, 3.611, 8.757], [-4.082, 0.017, 8.82], [-4.223, 7.195, 8.832], [-6.289, 3.549, 9.136], [-6.25, -3.599, 8.875], [-8.314, -0.036, 8.966], [-5.449, 7.666, 11.134], [-2.641, 8.079, 11.15], [-1.992, 2.657, 11.165], [-8.598, -1.458, 11.202], [-9.537, 4.041, 11.235], [-4.885, 4.746, 11.246], [-6.918, 1.631, 11.246], [-3.627, -0.002, 11.418], [-6.22, -3.375, 11.539], [-6.472, 6.052, 12.432], [-4.664, -1.914, 12.516], [-0.596, 1.518, 12.62], [-2.161, 9.682, 12.635], [-5.921, 3.263, 12.587], [-1.227, 4.2, 12.649], [-5.428, 0.582, 12.626], [-1.58, 6.872, 12.686], [-4.198, 7.817, 13.105], [-3.273, 2.279, 13.148], [-7.297, -1.37, 13.171], [-8.332, 4.119, 13.295], [-3.739, 5.05, 13.344], [-7.985, 1.355, 13.354], [-2.504, -0.386, 13.41], [-7.033, -4.154, 13.476], [-3.544, -1.92, 14.129], [-4.664, 3.465, 14.105], [-7.505, 5.771, 14.14], [-2.897, 6.72, 14.16], [-8.312, -2.741, 14.173], [-1.835, 1.352, 14.163], [-6.56, 0.276, 14.173], [-9.315, 2.654, 14.187], [-4.515, -3.416, 14.994], [-6.095, 4.716, 14.995], [-5.059, -0.736, 15.016], [-0.334, 0.277, 15.028], [-5.614, 1.969, 15.021], [-1.961, 8.354, 15.04], [-1.435, 5.634, 15.049], [-0.915, 2.94, 15.061], [-3.51, 3.732, 15.743], [-3.992, 6.432, 15.791], [-2.425, -1.686, 15.777], [-7.671, 0.09, 15.795], [-7.16, -2.59, 15.801], [-2.944, 1.028, 15.787], [-8.17, 2.82, 15.806], [-6.592, -5.279, 15.823], [-4.408, 2.156, 16.639], [-5.449, 7.569, 16.638], [-9.1, 1.249, 16.667], [-8.058, -4.157, 16.684], [-2.582, 5.306, 16.67], [-1.51, -0.088, 16.653], [-7.23, 4.414, 16.649], [-6.213, -1.009, 16.662], [-1.126, 4.202, 17.567], [-2.159, 9.616, 17.543], [-5.804, 3.293, 17.524], [-4.767, -2.136, 17.535], [-0.632, 1.479, 17.559], [-1.693, 6.9, 17.549], [-5.326, 0.57, 17.532], [-6.37, 5.993, 17.539], [-3.252, 2.436, 18.275], [-4.299, 7.854, 18.284], [-7.946, 1.53, 18.297], [-6.906, -3.877, 18.318], [-3.742, 5.16, 18.302], [-2.693, -0.267, 18.29], [-8.415, 4.245, 18.294], [-7.383, -1.172, 18.304], [-4.661, 3.57, 19.159], [-3.626, -1.845, 19.167], [-9.359, 2.673, 19.172], [-8.322, -2.747, 19.197], [-1.807, 1.317, 19.173], [-2.848, 6.734, 19.178], [-6.491, 0.406, 19.17], [-7.534, 5.832, 19.17], [-0.883, 2.897, 20.072], [-1.913, 8.32, 20.046], [-5.562, 1.997, 20.026], [-4.517, -3.42, 20.048], [-1.424, 5.609, 20.068], [-0.385, 0.186, 20.052], [-6.112, 4.702, 20.035], [-5.082, -0.732, 20.048], [-2.95, 1.021, 20.795], [-3.977, 6.468, 20.817], [-7.631, 0.134, 20.809], [-6.596, -5.282, 20.803], [-3.492, 3.75, 20.793], [-2.456, -1.679, 20.799], [-8.199, 2.833, 20.808], [-7.159, -2.59, 20.833], [-4.394, 2.156, 21.639], [-5.434, 7.592, 21.682], [-9.097, 1.246, 21.677], [-8.049, -4.166, 21.712], [-2.559, 5.324, 21.696], [-1.54, -0.1, 21.688], [-7.26, 4.414, 21.661], [-6.228, -1.008, 21.69]]}}], "notes_on_the_results": {"notes": ["in cells 1 and 2 the two interfaces together are rich in the semiconductor's anions, as the search could choose among a face's endings and add atoms; a real contact with fewer to draw on could have another barrier", "at electron barriers under 0.18 eV the Fermi level is inside r²SCAN's own conduction band, whose electrons may hold the barrier up", "the search could add or remove atoms at the chemical potentials given, as if from a reservoir, and the interface energy includes what that gained; had the two crystals been their only source, with pure elements left over, the same cells would give 1.69 J/m², or less if those elements reacted in turn", "the calculated gap is 0.2 to 0.4 eV narrower than the measured one"]}, "run_times": ["structure search with the learned potential PET-MAD, 3 runs (243 to 266 atoms): 812 to 1,808 s each on 16 vCPUs (AMD EPYC, Intel Xeon).", "r²SCAN relaxation in our DFT code, 2 runs (243 to 266 atoms): 435 to 925 s each on 60 vCPUs (Intel Xeon).", "r²SCAN single point in our DFT code (266 atoms): 634 s on 60 vCPUs (AMD EPYC).", "r²SCAN single point in our DFT code (243 atoms): 842 s on 60 vCPUs (Intel Xeon)."]}